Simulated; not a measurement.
{"formula": "Na3LiZn2H8", "space_group": "P-3m1", "property": "refractive index and optical absorption", "method": {"name": "r²SCAN by independent particles, moved to HSE06's gap, without excitons, local fields, phonons or spin–orbit coupling", "program": "dft", "known_error": "In our tests on 54 crystals with direct gaps over 1.2 eV, it missed the refractive index measured below the gap by 3% on average, while Abbe numbers were about a quarter too high, and absorption near the edge was often only half the measured."}, "notes": ["The remaining notes are on the crystal's structure and ground state.", "The gap in r²SCAN is typically 20 to 30% too narrow, by our tests."], "structure": {"cell": {"a": 5.26, "c": 6.628}, "sites": [["Na", "1a", 0, 0, 0], ["Na", "2d", "1/3", "2/3", 0.3431], ["Li", "1b", 0, 0, 0.5], ["Zn", "2d", "1/3", "2/3", 0.7828], ["H", "2d", "1/3", "2/3", 0.0206], ["H", "6i", 0.1681, 0.8319, 0.6828]], "relaxed_in": "r²SCAN", "starting_structure": "a calculated one from the Alexandria database"}, "values": {"refractive_index_at_long_wavelengths": 1.82, "electronic_permittivity": 3.32, "refractive_index_at_589_nm": 1.87, "refractive_index_at_589_nm_by_polarisation": {"across c": 1.88, "along c": 1.86}, "birefringence_at_long_wavelengths": 0.017, "birefringence_at_589_nm": 0.02, "abbe_number": 22, "onset_of_direct_absorption_at_1_per_μm_eV": 5.49, "onset_above_band_gap_eV": 0.43, "onset_of_direct_absorption_at_10_per_μm_eV": 5.64, "direct_absorption_at_589_nm_per_μm": 0, "efficiency_of_an_ideal_solar_cell_0.5_μm_thick_by_direct_absorption_percent": 0.0}, "ground_state": {"method": "r²SCAN", "program": "dft", "energy_above_hull_meV_per_atom": 3, "magnetic_order": "none"}, "notes_on_the_results": {"notes": ["Every transition is moved up by 0.48 eV, which makes the least direct gap 5.29 eV, as in HSE06. The band gap in HSE06 is 5.06 eV, and without phonons nothing is absorbed between the two.", "The transition across r²SCAN's least direct gap, at M, is forbidden or nearly so: its Kane energy 2|p|²/m is under 0.01 eV. The first transition at that point whose mean Kane energy is 1 eV or more lies 0.52 eV higher.", "The polarisations' onsets lie close together: their spread, from where one reaches 1 per μm to where all do, is 0.01 eV.", "Up to 12 eV, the mean ε₂, smoothed by 0.1 eV, has a peak of 10 at 6.5 eV.", "The onsets share the error of HSE06's gap. In our tests on crystals other than halides to which it gave 4 to 6 eV, HSE06 missed 14 measured band gaps by 0.4 eV on average, nearly always too narrow, and 28 edges of absorption by as much, either way."]}, "run_times": {"this_property": ["HSE06 single point with band energies (14 atoms, 36 k-points, bands at 6 k-points): 14 s on 16 vCPUs (Intel Xeon).", "r²SCAN single point with independent-particle optics (14 atoms, 135 k-points, 69 bands, k·p interpolation between the k-points): 17 s on 4 vCPUs (AMD EPYC).", "r²SCAN single point with independent-particle optics (14 atoms, 135 k-points, 1 k-point for the optics, 25 empty bands): 5 s on 4 vCPUs (AMD EPYC).", "Together these used 5.2 vCPU-minutes."]}}